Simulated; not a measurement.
{"reaction": "SiCl2(OH2) → SiCl2 + H2O", "what": "Loss of OH2 from aquadichlorosilicon as a neutral molecule, in the gas", "ligands": {"OH2": "aqua"}, "about": "Each species is calculated as one uncharged molecule in vacuum, in its lowest form found, whatever its form in a real solid, liquid or vapour. Molecules are chosen to fill series, and some have never been made.", "series": ["Loss of OH2 from MCl2(OH2) as a neutral molecule, in the gas", "Loss of L from SiCl2L as a neutral molecule, in the gas"], "method": {"program": "Our DFT code, in Gaussian basis sets, with all electrons and scalar relativity (X2C).", "structures": "Shapes, conformers and spins were searched with the learned potential OrbMol-v2. The lowest few of each spin were then relaxed in PBE0-D3(BJ), which also gave the harmonic vibrations. That used x2c-TZVPPall on C and H, and the energies' basis on other atoms.", "energies": "Single points on those structures, each with a search for lower electronic states, in x2c-TZVPPall (quadruple zeta from K on) with added diffuse functions, and with no counterpoise correction. Open shells are unrestricted, and so is a singlet where that lowers it. Each species has the spin that is lowest in ωB97M-V, which is the main method. ωB97M(2) is a double hybrid.", "CCSD(T)": "On restricted Hartree–Fock orbitals, in x2c-TZVPPall, plus MP2's change on going to x2c-QZVPPall with added diffuse functions. Hf to Hg instead have cc-pwCVTZ-PP and cc-pwCVQZ-PP, with core potentials. The valence is correlated, with any shells just under it, and the rest is frozen. It isn't extrapolated to a complete basis.", "ωB97M-V in PySCF": "A repeat in a second code, PySCF, on the same structures, in def2-TZVPPD, which has core potentials beyond Kr and otherwise no relativity.", "thermal_terms": "An ideal gas at 1 bar, of rigid rotors with PBE0-D3(BJ)'s unscaled harmonic vibrations. The entropy of modes under about 100 cm⁻¹ is damped by Grimme's formula. Only one conformer counts, so entropies and free energies of floppy molecules are rough. All the methods share these terms, and the spin–orbit shift.", "charges_and_bond_orders": "Intrinsic charges and spin populations come from our DFT code's own form of intrinsic atomic orbitals, and bond orders are Wiberg–Mayer indices in similar orbitals.", "spin_orbit_coupling": "Only degenerate radicals' first-order lowering is counted, from their PBE0 orbitals, or for a free atom from our DFT code's built-in PBE atom."}, "check_against_measurements": "This reaction counts as unchecked, as the check had too few cases like it. On 25 measured binding enthalpies of neutral ligands (mostly CO on transition metals, and amines and ethers on group 13), ωB97M-V is off by a mean of 13 kJ/mol (12%), and misses the marks that were set beforehand.", "check_of_the_search": "Of 139 random reactions that were searched again, with 2.5 times the effort and other random starts, 0 of 263 species and 2 of 32 saddles came out over 4 kJ/mol lower. The largest fall in a barrier was 41 kJ/mol (13%). The reaction enthalpies moved by a mean of 0.1 kJ/mol (0.04%). That leaves out 1 whose repeat hadn't ended.", "products_less_reactants": {"enthalpy_at_298_K_kJ_per_mol": {"ωB97M-V": 48.2, "PBE0-D3(BJ)": 50.5, "r²SCAN-D4": 50.4, "ωB97M(2)": 44.8, "CCSD(T)": 39.9, "ωB97M-V in PySCF": 48.5}, "agreement": "The 6 values agree on its sign. They span 11 kJ/mol, or 22% of ωB97M-V's.", "its_parts_kJ_per_mol": {"ωB97M-V electronic energy": 55.2, "spin–orbit shift": 0.0, "PBE0-D3(BJ) zero-point energy": -9.9, "heating to 298 K": 3.0}, "PBE0-D3(BJ)_entropy_at_298_K_J_per_mol_K": 132, "ωB97M-V_Gibbs_energy_at_1_bar_kJ_per_mol": {"298 K": 9, "500 K": -18, "700 K": -43}, "D3(BJ)_dispersion's_part_of_PBE0's_value_kJ_per_mol": 6.4}, "the_broken_bond_in_PBE0-D3(BJ)": {"ligand": "OH2", "distances_Å": {"Si–O": 2.09}, "bond_order": 0.38, "relaxed_force_constant_N_per_m": 48, "ligand's_intrinsic_charge_e": 0.17, "ligand's_Bader_charge_e": 0.01, "electronic_energy_to_part_the_unrelaxed_fragments_kJ_per_mol": 65, "their_relaxation_afterwards_kJ_per_mol": {"the rest": -6, "the ligand": -1}}, "ceilings_on_the_rate": {"method": "A rough ceiling, as no path was searched: the equilibrium constant, times the rate at which the two products would rejoin if every collision of hard spheres 5 Å across did so, and at most kT/h. A barrier to rejoining, a change of spin or the need to line up makes the real rate lower, perhaps by powers of ten. It's the forward rate alone, in the high-pressure limit, so a small molecule at a reactor's pressure can be far slower, and a surface far faster. The rates aren't checked against measurements, and an error of 10 kJ/mol changes one 8-fold at 300 °C. The methods share their entropies, whose error can be tenfold too, and isn't in the spread.", "200 °C": {"log10_of_the_rate_per_s": {"ωB97M-V": 11.6, "PBE0-D3(BJ)": 11.3, "r²SCAN-D4": 11.3, "ωB97M(2)": 11.9, "CCSD(T)": 12.5}, "spread_across_methods_in_powers_of_ten": 1.2, "in_ωB97M-V": {"set_by": "the products' parting", "ΔH_kJ_per_mol": 47, "log10_of_the_prefactor_of_exp(−ΔH/RT)_per_s": 16.7}}, "300 °C": {"log10_of_the_rate_per_s": {"ωB97M-V": 12.4, "PBE0-D3(BJ)": 12.2, "r²SCAN-D4": 12.2, "ωB97M(2)": 12.7, "CCSD(T)": 13.1}, "spread_across_methods_in_powers_of_ten": 0.9, "at the cap that kT/h sets": ["CCSD(T)"], "in_ωB97M-V": {"set_by": "the products' parting", "ΔH_kJ_per_mol": 45, "log10_of_the_prefactor_of_exp(−ΔH/RT)_per_s": 16.6}}, "400 °C": {"log10_of_the_rate_per_s": {"ωB97M-V": 13.0, "PBE0-D3(BJ)": 12.8, "r²SCAN-D4": 12.8, "ωB97M(2)": 13.1, "CCSD(T)": 13.1}, "spread_across_methods_in_powers_of_ten": 0.3, "at the cap that kT/h sets": ["ωB97M(2)", "CCSD(T)"], "in_ωB97M-V": {"set_by": "the products' parting", "ΔH_kJ_per_mol": 44, "log10_of_the_prefactor_of_exp(−ΔH/RT)_per_s": 16.4}}}, "species": [{"species": "SiCl2(OH2)", "name": "aquadichlorosilicon", "formula": "H2Cl2OSi", "spin": "singlet", "starts_relaxed": {"by the learned potential": 40, "by DFT, until clearly higher": 3}, "in_PBE0-D3(BJ)": {"bonds_to_the_centre": [{"ligand": "Cl", "count": 2, "distances_Å": {"Si–Cl": 2.144}, "bond_order": 0.89, "relaxed_force_constant_N_per_m": 166, "ligand's_intrinsic_charge_e": -0.37}, {"ligand": "OH2", "count": 1, "distances_Å": {"Si–O": 2.09}, "bond_order": 0.38, "relaxed_force_constant_N_per_m": 48, "ligand's_intrinsic_charge_e": 0.17}], "angles_degrees": {"Cl–Si–Cl": [100], "Cl–Si–O": [88]}, "centre's_charge_e": {"intrinsic": 0.58, "Bader": 1.53}, "dipole_moment_D": 3.14, "highest_filled_level_eV": -7.04, "orbital_gap_eV": 5.86, "zero_point_energy_kJ_per_mol": 73.9, "entropy_at_298_K_J_per_mol_K": 339, "strongest_harmonic_infrared_bands_[cm⁻¹,km/mol]": [[294, 89], [421, 143], [453, 92], [635, 298], [3816, 139]], "atoms_Å": "Si 0.000 0.000 0.000; Cl 1.737 1.232 0.248; Cl -1.110 1.185 -1.401; O 0.963 -0.872 -1.638; H 0.507 -0.502 -2.408; H 1.848 -0.481 -1.633"}}, {"species": "SiCl2", "name": "silicon dichloride", "formula": "Cl2Si", "spin": "singlet", "spins_tried": ["singlet", "triplet"], "starts_relaxed": {"by the learned potential": 14, "by DFT, until clearly higher": 6}, "in_PBE0-D3(BJ)": {"bonds_to_the_centre": [{"ligand": "Cl", "count": 2, "distances_Å": {"Si–Cl": 2.078}, "bond_order": 1.06, "relaxed_force_constant_N_per_m": 239, "ligand's_intrinsic_charge_e": -0.29}], "angles_degrees": {"Cl–Si–Cl": [101]}, "centre's_charge_e": {"intrinsic": 0.58, "Bader": 1.5}, "dipole_moment_D": 0.9, "highest_filled_level_eV": -7.79, "orbital_gap_eV": 4.89, "zero_point_energy_kJ_per_mol": 7.3, "entropy_at_298_K_J_per_mol_K": 282, "strongest_harmonic_infrared_bands_[cm⁻¹,km/mol]": [[196, 2], [512, 273]], "atoms_Å": "Si 0.000 0.000 0.000; Cl -1.897 -0.780 0.335; Cl 0.814 -1.434 -1.265"}}, {"species": "H2O", "name": "water", "formula": "H2O", "smiles": "O", "spin": "singlet"}], "run_times": ["search over shapes, conformers and spins, with the learned potential OrbMol-v2, 3 runs (3 to 6 atoms): 11 to 44 s each on 4 vCPUs (AMD EPYC).", "PBE0-D3(BJ) relaxations and vibrations, in our DFT code, 3 runs (3 to 6 atoms): 7 to 90 s each on 4 vCPUs (AMD EPYC).", "single points in four functionals, with PBE0's charges and bond orders, in our DFT code, 3 runs (3 to 6 atoms): 12 to 37 s each on 4 vCPUs (AMD EPYC).", "CCSD(T) in a triple-zeta basis, and MP2 in a quadruple-zeta one, in our DFT code (6 atoms): 15 s on 8 vCPUs (AMD EPYC).", "CCSD(T) in a triple-zeta basis, and MP2 in a quadruple-zeta one, in our DFT code, 2 runs (3 atoms): 3 to 5 s each on 4 vCPUs (AMD EPYC).", "PBE0-D3(BJ) single points of the two unrelaxed fragments, in our DFT code (3 atoms): 6 s on 4 vCPUs (AMD EPYC)."]}